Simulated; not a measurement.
{"formula": "Nb2PtSe2S4", "space_group": "C2/m", "property": "plasma frequency and Fermi velocity", "method": {"name": "r²SCAN+rVV10", "program": "The DFT code and BoltzTraP2 26.3.1", "known_error": "In our tests on 28 metals, its plasma frequencies missed the measured ones by 13% in the median and were mostly too high, most of all in the magnets Fe and FeSn, at 1.7 and 2.6 times the measured."}, "notes": ["BoltzTraP2 interpolated the bands from 908 irreducible k-points. The sums over the Fermi surface are at 300 K, without spin–orbit coupling. The plasma frequency is Drude's, unscreened. All electrons are taken to have one mean free path λ, which isn't calculated. Correlations that make electrons heavier are left out."], "caution": "Some of these results are doubtful; see the notes after them.", "values": {"plasma_frequency_eV": 2.4, "rms_fermi_velocity_1e5_m_per_s": 5.9, "resistivity_times_mean_free_path_1e-16_ohm_m2": 52.8, "lowest_plasma_frequency_eV": 0.35, "highest_plasma_frequency_eV": 4.03, "resistivity_times_mean_free_path_along_best_axis_1e-16_ohm_m2": 19.1, "resistivity_times_mean_free_path_along_worst_axis_1e-16_ohm_m2": null}, "structure": {"cell": {"a": 12.131, "b": 3.303, "c": 10.101, "beta": 115.55}, "sites": [["Pt", "2a", 0, 0, 0], ["Nb", "4i", 0.3243, 0, 0.7177], ["Se", "4i", 0.3447, 0, 0.4578], ["S", "4i", 0.0089, 0, 0.236], ["S", "4i", 0.2127, 0, 0.1229]], "relaxed_in": "r²SCAN+rVV10", "starting_structure": "a calculated one from the Open Quantum Materials Database"}, "ground_state": {"method": "r²SCAN+rVV10", "program": "dft", "energy_above_hull_meV_per_atom": 38, "magnetic_order": "none"}, "notes_on_the_results": {"notes": ["The plasma frequency is 4.03 eV along b, 0.97 at 4° from the normal to the ab plane and 0.35 at 4° from a, with a root mean square of 2.40. On their own k-mesh, these sums have 0.13 states per eV and atom at the Fermi level.", "The resistivity times λ is 19.1 × 10⁻¹⁶ Ω m² along b, 255 normal to the ab plane and 1400 along a, with a harmonic mean of 52.8. A product of over 999 isn't given as a value, since it is only rough, and the k-mesh's noise can make it far too low.", "Its free electrons move almost only along one direction. Such a metal often opens a gap by a Peierls distortion, which needs a larger cell or less symmetry than the relaxation allows."]}, "run_times": {"this_property": ["r²SCAN+rVV10 single point with band energies, 5 runs (9 atoms, 288 k-points): from 11 s (bands at 125 k-points) to 22 s (bands at 908 k-points) on 16 vCPUs (AMD EPYC), summing to 73 s.", "BoltzTraP2, band interpolation and Boltzmann transport, 3 runs (9 atoms, 4 bands): from 2 s (125 irreducible k-points) to 6 s (908 irreducible k-points) on 4 vCPUs (AMD EPYC), summing to 11 s.", "Together these used 20 vCPU-minutes."]}}